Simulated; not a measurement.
{"formula": "NbCrFe", "space_group": "Imma", "property": "electric field gradients and quadrupole couplings", "method": {"name": "r²SCAN", "program": "dft", "known_error": "In our tests on 74 crystals, none a known magnet or with a U, 83 quadrupole couplings lay typically 10% from the measured ones, but small ones can be far off, and in four salts with nearly degenerate d orbitals Fe's Mössbauer splittings were mostly 1.6 to 3 times too large."}, "notes": ["The gradients are for atoms at rest. Vzz is the tensor's principal value of largest size. A coupling is the size of eQVzz/h, for the isotope's tabulated quadrupole moment Q (Stone, IAEA, INDC(NDS)-0833, 2021).", "The remaining notes are on the crystal's structure and ground state.", "r²SCAN puts the magnetic metals Cr, Fe and Co too low in energy beside many of their compounds, so one that has been made can seem unstable, most of all where that element is among its competing phases.", "r²SCAN can give a metal moments that are too large, or that the real one lacks, and can choose the wrong order."], "caution": "Some of these results are doubtful; see the notes after them.", "values": {"sites": {"Nb": {"Vzz_1e21_V_per_m2": -0.96, "asymmetry": 0.46, "Vzz_axis": "along b", "isotope": "93Nb", "quadrupole_coupling_size_MHz": 7.44, "highest_NQR_line_MHz": 1.22}, "Cr": {"Vzz_1e21_V_per_m2": -2.34, "asymmetry": 0.2, "isotope": "53Cr", "quadrupole_coupling_size_MHz": 8.49, "highest_NQR_line_MHz": 4.27}, "Fe": {"Vzz_1e21_V_per_m2": -2.97, "asymmetry": 0.52}}}, "structure": {"cell": {"a": 4.797, "b": 4.864, "c": 7.037}, "sites": [["Nb", "4e", 0, 0.25, 0.6237], ["Cr", "4c", 0.25, 0.25, 0.25], ["Fe", "4a", 0, 0, 0]], "relaxed_in": "r²SCAN", "starting_structure": "a calculated one from the Alexandria database"}, "ground_state": {"method": "r²SCAN", "program": "dft", "energy_above_hull_meV_per_atom": 108, "magnetic_order": "antiferromagnetic"}, "notes_on_the_results": {"notes": ["By Löwdin's projections, Nb's d orbitals hold 4.36 electrons, and dxy + dx²−y² − (dxz + dyz)/2 − dz² is +0.01, with z along the axis of Vzz. These counts move charge from anions to cations, so they compare only between sites with like neighbours, and to about 0.03 electron. A positive imbalance makes Vzz more positive, but uneven p orbitals, which aren't counted, often outweigh it.", "At Cr and Fe, a coarser mesh of k-points may change the gradient by up to a quarter, or by 0.04 × 10²¹ V/m² where it is small.", "The gradients are those of the magnetic state, whose order, uneven filling of the orbitals or slight distortion can give a site a gradient or an asymmetry that the structure's symmetry forbids. Where it makes a site's atoms differ, the largest is given. Vzz runs from −2.34 to −1.17 at Cr. An NQR line leaves out the hyperfine field of that order, which would split it.", "The remaining notes are on the crystal's structure and ground state.", "Another structure of this formula, one from the Materials Project in space group Amm2, lies 7 meV per atom below the crystal.", "In its magnetic order, a distortion strains the crystal by up to 1.5%, which is averaged out in the structure that is given."]}, "run_times": {"this_property": ["r²SCAN single point with electric field gradients, 2 runs (12 atoms, spin-polarised): 33 s (540 k-points) and 1.7 min (1,183 k-points) on 16 vCPUs.", "r²SCAN single point (12 atoms, 540 k-points, spin-polarised): 98 s on 16 vCPUs (Intel Xeon).", "Together these used 62 vCPU-minutes."]}}